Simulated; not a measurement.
{"formula": "AgAu2Zn3", "space_group": "Cmmm", "property": "Mössbauer parameters", "of": {"nucleus": "197Au"}, "method": {"name": "r²SCAN", "program": "dft", "known_error": "Those of linear gold(I) were 11 to 38% too small, and those of square-planar gold(III) up to 1.9 mm/s off, most of all where the measured one is near zero."}, "notes": ["Spin–orbit coupling is left out, which can move the gradients at and beside Au. In our tests it moved some heavy elements' by next to nothing, and Bi's in Bi₂Se₃ by over half."], "structure": {"cell": {"a": 4.375, "b": 13.149, "c": 3.253}, "sites": [["Ag", "2a", 0, 0, 0], ["Au", "4i", 0, 0.339, 0], ["Zn", "2c", 0.5, 0, 0.5], ["Zn", "4j", 0, 0.1716, 0.5]], "relaxed_in": "r²SCAN", "starting_structure": "a calculated one from the Alexandria database"}, "values": {"sites": {"Au": {"isomer_shift_mm_per_s": null, "quadrupole_splitting_mm_per_s": 0.31, "Vzz_1e21_V_per_m2": 2.96, "asymmetry": 0.07, "Vzz_axis": "along c"}}}, "ground_state": {"method": "r²SCAN", "program": "dft", "energy_above_hull_meV_per_atom": 11, "magnetic_order": "none"}, "notes_on_the_results": {"notes": ["The parameters are for atoms at rest. Velocities are for the γ ray of 77.3 keV. The splitting has the sign of eQVzz, for the ground level's tabulated quadrupole moment Q of +547 mb (Stone, IAEA, INDC(NDS)-0833, 2021).", "At Au the isomer shift comes out as +2.23 mm/s.", "At Au, a coarser mesh of k-points changes the quadrupole splitting by 0.03 mm/s.", "By Löwdin's projections in the DFT code, Au's d orbitals hold 9.79 electrons, and dxy + dx²−y² − (dxz + dyz)/2 − dz² is 0.00, with z along the axis of Vzz. These counts move charge from anions to cations, so they compare only between sites with like neighbours, and to about 0.03 electron. A positive imbalance makes Vzz more positive, but uneven p orbitals, which aren't counted, often outweigh it.", "The isomer shift is against a source in Pt, from the density at the nucleus by a straight line that is fitted to the measured shifts of 12 sites. It misses those by nearly a fifth of their range, so the shift isn't given as a value."]}, "run_times": {"this_property": ["r²SCAN single point with electric field gradients (6 atoms, 4,160 k-points): 37 s on 4 vCPUs (Intel Xeon).", "r²SCAN single point with electric field gradients on a coarser k-mesh as a check (6 atoms, 1,950 k-points): 80 s on 4 vCPUs (Intel Xeon).", "r²SCAN single point (6 atoms, 972 k-points): 32 s on 4 vCPUs (AMD EPYC).", "Together these used 9.9 vCPU-minutes."]}}